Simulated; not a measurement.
{"formula": "Ca2AuZn6", "space_group": "P-3m1", "property": "electric field gradients and quadrupole couplings", "method": {"name": "r²SCAN", "program": "dft", "known_error": "In our tests on 74 crystals, 83 quadrupole couplings of various elements lay typically 10% from the measured ones, and within 25% four times in five, though small ones can be far off."}, "notes": ["Spin–orbit coupling is left out, which can move the gradients at and beside Au. In our tests it moved some heavy elements' by next to nothing, and Bi's in Bi₂Se₃ by over half."], "caution": "Some of these results are doubtful; see the notes after them.", "values": {"sites": null}, "structure": {"cell": {"a": 5.627, "c": 6.032}, "sites": [["Ca", "2d", "1/3", "2/3", 0.1366], ["Au", "1a", 0, 0, 0], ["Zn", "6i", 0.1766, 0.8234, 0.658]], "relaxed_in": "r²SCAN", "starting_structure": "a calculated one from the Alexandria database"}, "ground_state": {"method": "r²SCAN", "program": "dft", "energy_above_hull_meV_per_atom": 57, "magnetic_order": "none"}, "notes_on_the_results": {"notes": ["The gradients are for atoms at rest. Vzz is the tensor's principal value of largest size, in 10²¹ V/m², and η its asymmetry. C_Q is the size of eQVzz/h, for ¹⁹⁷Au, which has spin 3/2 and Q = +547 mb (Stone, IAEA, INDC(NDS)-0833, 2021). None is given as a value, since a gradient at Au didn't settle.", "The gradient at Au didn't settle, since its Vzz of about −0.33 changes by 0.20 on a coarser mesh of k-points.", "Vzz at other sites: Ca +0.46, Zn +1.83 (with η = 1.00, so of unsure sign).", "At another element's site that isn't called unsure, a coarser mesh of k-points may change the gradient by up to a quarter, or by 0.04 × 10²¹ V/m² where it is small."]}, "run_times": {"this_property": ["r²SCAN single point with electric field gradients, 2 runs (9 atoms, 800 eV cutoff): 30 s (1,152 k-points) and 53 s (3,087 k-points) on 16 vCPUs (AMD EPYC)."]}}